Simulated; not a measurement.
{"formula": "CsAu", "space_group": "Pm-3m", "property": "refractive index and optical absorption", "method": {"name": "r²SCAN with spin–orbit coupling, by independent particles, with the shift that would give HSE06's gap without the coupling, and without excitons, local fields or phonons", "program": "dft", "known_error": "In our tests it missed 15 measured gaps of compounds of Tl, Pb or Bi by 0.4 eV on average, mostly too low, and eight refractive indices were 4% too high."}, "notes": ["Each transition is smeared by 0.1 eV, which limits how well an onset is placed.", "The onsets share the error of HSE06's gap. In our tests on 150 semiconductors to which it gave 1 to 4 eV, HSE06 missed the measured gap by 0.3 eV on average, and was up to about 1 eV too narrow in ionic ones.", "The remaining notes are on the crystal's structure and ground state.", "A real form can lie above another if it is made at high pressure or temperature. DFT can also misrank two forms, as r²SCAN puts rutile above anatase, and hcp Co above bcc.", "In an intermetallic compound, boride, carbide or silicide of a transition metal, the gap in r²SCAN can be too wide as well as too narrow."], "caution": "Some of these results are doubtful; see the notes after them.", "values": {"refractive_index_at_long_wavelengths": 2.47, "electronic_permittivity": 6.12, "refractive_index_at_589_nm": 3.08, "abbe_number": null, "onset_of_direct_absorption_at_1_per_μm_eV": 1.6, "onset_above_band_gap_eV": 0.47, "onset_of_direct_absorption_at_10_per_μm_eV": 2.22, "direct_absorption_at_589_nm_per_μm": 6.3, "efficiency_of_an_ideal_solar_cell_0.5_μm_thick_by_direct_absorption_percent": 19.9}, "structure": {"cell": {"a": 4.274}, "sites": [["Cs", "1a", 0, 0, 0], ["Au", "1b", 0.5, 0.5, 0.5]], "relaxed_in": "r²SCAN", "starting_structure": "a measured one from the Crystallography Open Database"}, "measured": ["The measured optical gap is about 2.6 eV, at the lowest exciton peak, with some absorption below it, at an unstated temperature, by optical absorption, taken here to be of the form with space group Pm-3m (Spicer et al., Physical Review, 1959).", "A measured optical gap includes the effect of vibrations, which usually narrow it, by as much as 1 eV in the widest gaps. The exciton's binding lowers it too, and only some calculations include that. It can lie above a calculated one where the gap is indirect or forbidden, or where it is read from a Tauc plot, which depends on the kind of transition that is assumed."], "ground_state": {"method": "r²SCAN", "program": "dft", "energy_above_hull_meV_per_atom": 6, "magnetic_order": "none"}, "notes_on_the_results": {"notes": ["Every transition is moved down by 0.06 eV, which without the coupling would make the least direct gap 1.82 eV, as in HSE06. The coupling narrows r²SCAN's least direct gap by 0.40 eV, to 1.48 eV, which the shift makes 1.42 eV. It narrows r²SCAN's band gap by 0.04 eV, and the same change turns the 1.17 eV in HSE06 into 1.13 eV.", "Up to 8 eV, the mean ε₂, smoothed, has peaks of 8.6 at 3.6 eV and 3.3 at 6.9 eV.", "Light of 589 nm lies above the direct gap, so the index there is the real part of a complex one, which we haven't tested and which can change fast with the wavelength. The index rises by 0.0925 from 656 to 486 nm, for an Abbe number of 22.5, which doesn't count, since the crystal absorbs at or near those wavelengths.", "Sunlight (AM1.5G) offers 43.2 mA/cm² above the band gap of 1.13 eV, of which a film 500 nm thick on a mirror, with no reflection at its front, absorbs 26.2 by direct transitions. With only the radiative loss of a perfect absorber with that gap, a film's efficiency would be 19.9%.", "Without the coupling, by the same functional and shift, absorption would reach 1 per μm at 1.84 eV, which is 0.67 eV above its band gap of 1.17 eV; at 589 nm the absorption would be 4.1 per μm and the index 2.98; a film's efficiency would be 14.3%.", "The remaining notes are on the crystal's structure and ground state.", "The crystal lies 6 meV per atom above another structure of this formula, one from Alexandria in space group Cmcm."]}, "run_times": {"this_property": ["r²SCAN single point, 2 runs (2 atoms): 4 s (108 k-points) and 5 s (500 k-points) on 4 vCPUs.", "HSE06 single point (2 atoms, 256 k-points): 5 s on 16 vCPUs (AMD EPYC).", "r²SCAN+SOC single point with band energies (2 atoms, 108 k-points, with a search for the band edges over many further k-points): 7 s on 4 vCPUs (AMD EPYC).", "r²SCAN+SOC single point with independent-particle optics (2 atoms, 256 k-points, 55,296-point k-mesh for the optics, 28 empty bands): 5.1 min on 16 vCPUs (Intel Xeon).", "r²SCAN single point with independent-particle optics, 2 runs (2 atoms, 256 k-points, 14 empty bands): 7 s and 88 s (55,296-point k-mesh for the optics) on 4 vCPUs.", "Together these used 90 vCPU-minutes."]}}